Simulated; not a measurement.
{"title": "Cl• breaking the Si–O back bond of (*O)₂SiF₂, from the Si side, on α-cristobalite SiO₂(101) with 4.9 F per nm² (after 1 HF)", "sort": "a radical's attack on a back bond", "process": "chemical etching, by neutral molecules or atoms in a vacuum, with no ions, light or solvent", "equation": "(*O)₂SiF₂ + Cl(g) → (*O)SiClF₂ + *O•", "notation": "A star marks an atom that is bound to the rest of the solid, a dot a dangling bond, and (g) one molecule or atom in the gas.", "surface": "α-cristobalite SiO₂(101) with 4.9 F per nm². The surface had already been through (*O)₃SiF + HF(g) → (*O)₂SiF₂ + *OH. Each earlier step gave the lowest such product that a search found, whatever its barrier.", "molecules": ["Cl, chlorine atom"], "series": [{"series": "A radical breaks one of a surface atom's bonds (the surface: α-cristobalite SiO₂(101) with 4.9 F per nm²; the site: 1; the bond: to *O (a back bond); the atom's end groups: F₂; the atom's bonds to the solid: 2; the atom that the radical attacks: the reacting one; the earlier steps: 1 × HF)", "what_changes": "the etchant", "here": "Cl"}, {"series": "A radical breaks one of a surface atom's bonds (the etchant: Cl; the atom's end groups: F₂; the atom's bonds to the solid: 2; the atom that the radical attacks: the reacting one; the earlier steps: 1 × HF; the kind of bond: one to the solid)", "what_changes": "the surface and its site", "here": "α-cristobalite SiO₂(101) with 4.9 F per nm²; site 1; (*O)₂SiF₂; bond to *O (a back bond)"}, {"series": "A radical breaks one of a surface atom's bonds (the etchant: Cl; the surface: α-cristobalite SiO₂(101) with 4.9 F per nm²; the site: 1; the atom's end groups at first: F; the atom that the radical attacks: the reacting one; the kind of bond: one to the solid; the earlier steps' gas: HF)", "what_changes": "the number of earlier steps on that atom", "here": "1, (*O)₂SiF₂, bond to *O (a back bond)"}], "method": {"slab": "The slab was cut from the bulk crystal, with two sheets of tetrahedra. Its lowest layers are held at the bulk's places, and their cut bonds are capped with H. Its top was annealed with the learned potential PET-MAD-S 1.6, and r²SCAN+rVV10 then chose among several forms. For this record DFT relaxed all but the 40 held atoms of the slab's 106 (Si₃₂H₉O₅₆F₉), in a periodic cell of 12.86 by 12.86 Å at 99° (1.63 nm²) that is 25 Å high.", "dft": "Plane-wave PAW DFT, with a cutoff of 570 eV (around which the plane waves fade out), the Γ point alone, Gaussian smearing of 0.01 eV and a dipole correction. Each gas is one molecule in a box, at the same cutoff. Structures were converged on r²SCAN+rVV10's own forces, to 0.03 eV/Å unless a doubt says otherwise, by our optimiser, in which a learned potential only chooses the next point. Each energy is then a single point with a search for lower electronic states, magnetic ones included. The values in HSE06-D3(BJ), rev-vdW-DF2 and RPBE are such single points on r²SCAN+rVV10's structures, and not those methods' own minima or saddles. RPBE has no dispersion term, so can put a state that dispersion binds, as it does a large adsorbed molecule, far too high.", "search": "Paths were searched with the potential PET-MAD (PET-MAD-S 1.6, learned from r²SCAN without spin), with D3(BJ) added. From 2 choices of reacting atoms it relaxed 110 poses with the bonds half made, tried to climb from 7 of them to saddles, and drove the bonds from 10 other starts, and found 8 paths, repeats included. 2 of the lowest paths were then tried in DFT. The record gives one that runs downhill from the gas if there is one, and otherwise the lowest, preferring those without side reactions. Each saddle has a negative curvature in DFT, and was followed down on both sides. A lower path, or another reaction altogether, may exist. Any barrier between the gas and the path's start wasn't searched for in DFT. Beside those counts, a second search from 22 new starts, with another learned potential, offered DFT two further paths. The path that is given came from it. Paths that begin after some other reaction were refused. The lowest product was also sought by a second search, from new starts. Products with no other broken bond were also sought from every side of the bond. In a further try DFT led the etchant to the bond along 5 open lines, which PET-MAD had helped to choose. On a line, one of the etchant's atoms was held near points 0.2 Å apart while the rest relaxed roughly, and was then let go. Saddles were sought freely from the humps of any line that ended as asked. Of 5 starts, none gave the step's new bonds with no other change, and none took the etchant to another atom or bond.", "clusters": "A value “on a cluster” is the slab's in HSE06-D3(BJ), plus the named method's less HSE06-D3(BJ)'s on H4ClF2O2Si2, which is cut from each structure around the reacting atoms, with H on its 4 cut bonds. A gas is its own cluster. Those runs are the DFT code's, all-electron and scalar-relativistic, with the functionals in x2c-TZVPPall with added diffuse functions, and with no counterpoise correction. CCSD(T) is on restricted Hartree–Fock orbitals, with a frozen core and frozen natural orbitals, in x2c-TZVPPall, and MP2 adds the step to x2c-QZVPPall with diffuse functions, without extrapolating. Whatever the cluster leaves out, such as most of a molecule's binding by dispersion, stays the hybrid's. As a test of the cut, the change from r²SCAN+rVV10 to HSE06-D3(BJ) in the barrier differs by 0.00 eV between cluster and slab, or 0% of that value.", "zero_point_terms": "They are harmonic, from the vibrations of 7 atoms at and around the reacting bonds, with all the others held.", "warnings": "The optimiser's points go through the program's interface for dynamics, which can warn of a trajectory's energy whenever the search jumps to an unrelated structure. A real change of electronic state at a given structure shows against its single point, and is then listed as a doubt."}, "known_errors": ["For five abstractions of H from silanes and germane by H or Br atoms in the gas, whose measured activation energies are 0.03 to 0.22 eV, r²SCAN+rVV10 and HSE06-D3(BJ) gave no barrier, and CCSD(T) on r²SCAN+rVV10's paths was 67% too low, so all missed our mark. The highest step of one atom's removal didn't predict the measured activation energies of eight whole etches of Si and SiO₂, and missed our mark. Three of those, all by halogens or their atoms, had a stage for which no path to a stable product was found, and the other five were off by 0.8 eV on average (about 80%).", "In a random 44 steps with a whole barrier, a harder search from another seed moved that by a mean 0.04 eV (3%), and lowered no highest saddle by over 0.05 eV, but in two it found only a barrier 0.3 or 0.5 eV (5 or 48%) higher. Of eight with a partial or stray path, it lowered one by 1.05 eV (75% of those barriers' mean). Of 11 with no barrier, it gave a saddle in one. ", "Energies are electronic ones, extrapolated to no smearing, with no zero-point, thermal or entropy terms and no spin–orbit coupling. They hold for this slab and coverage, and the slab's size wasn't varied for this case.", "A surface that earlier steps prepared may not be in its lowest form. ", "A radical's barrier depends on the side from which it comes, and even a harder search can miss the best side. "], "doubts": ["Semilocal DFT spreads an unpaired electron too widely, which usually lowers a radical's barriers, and can remove them.", "Spin–orbit coupling is left out. It lowers a free halogen atom more than a bound one, so energies from the gas are too low, slightly for Cl and most for I."], "reacting_bonds": {"mechanism_searched": "The radical binds to the reacting Si atom, and the bond parts. An attack on the bond's other atom is another step.", "site_and_mechanism": "directly", "bonds_to_form": ["Si81–Cl107"], "bonds_to_break": ["Si81–O78"]}, "outcome": "One saddle was found on the path.", "values": [{"quantity": "barrier", "definition": "The energy of the saddle less that of the path's start.", "eV": {"r²SCAN+rVV10": 1.46, "CCSD(T) on a cluster": 2.06, "HSE06-D3(BJ)": 1.66, "rev-vdW-DF2": 1.27, "RPBE": 1.11, "ωB97M-V on a cluster": 1.8}, "agreement": "The slab's 3 methods with dispersion span 0.39 eV, or 27% of r²SCAN+rVV10's value.", "zero_point_term_to_add_eV": {"r²SCAN+rVV10": -0.05}}, {"quantity": "saddle's energy from the gas", "definition": "The energy of the saddle less that of the reactants apart. It's negative where the saddle lies below the gas's level.", "eV": {"r²SCAN+rVV10": 1.22, "CCSD(T) on a cluster": 1.94, "HSE06-D3(BJ)": 1.49, "rev-vdW-DF2": 1.05, "RPBE": 1.24, "ωB97M-V on a cluster": 1.64}, "agreement": "The slab's 3 methods with dispersion agree on the sign, and span 0.44 eV, or 36% of r²SCAN+rVV10's value. RPBE, without dispersion, has the same sign as r²SCAN+rVV10.", "zero_point_term_to_add_eV": {"r²SCAN+rVV10": -0.04}}, {"quantity": "reverse barrier", "definition": "The energy of the saddle less that of the path's end.", "eV": {"r²SCAN+rVV10": 0.36, "CCSD(T) on a cluster": 0.7, "HSE06-D3(BJ)": 0.55, "rev-vdW-DF2": 0.2, "RPBE": 0.4, "ωB97M-V on a cluster": 0.6}, "agreement": "The slab's 3 methods with dispersion span 0.35 eV, or 97% of r²SCAN+rVV10's value.", "zero_point_term_to_add_eV": {"r²SCAN+rVV10": -0.02}}, {"quantity": "largest rise", "definition": "Each method's own largest rise from one state to a later one, between the reactants and the products, among the states that it calculated. In r²SCAN+rVV10 it's from the path's start to the saddle.", "eV": {"r²SCAN+rVV10": 1.46, "CCSD(T) on a cluster": 2.06, "HSE06-D3(BJ)": 1.66, "rev-vdW-DF2": 1.27, "RPBE": 1.24, "ωB97M-V on a cluster": 1.8}, "agreement": "The slab's 3 methods with dispersion span 0.39 eV, or 27% of r²SCAN+rVV10's value.", "zero_point_term_to_add_eV": {"r²SCAN+rVV10": -0.05}}, {"quantity": "adsorption energy", "definition": "The energy of the path's start less that of the reactants apart. It's negative where the gas binds, before it reacts. Only places near the reacting sites were searched.", "eV": {"r²SCAN+rVV10": -0.24, "CCSD(T) on a cluster": -0.12, "HSE06-D3(BJ)": -0.17, "rev-vdW-DF2": -0.22, "RPBE": 0.13, "ωB97M-V on a cluster": -0.16}, "agreement": "The slab's 3 methods with dispersion agree on the sign, and span 0.07 eV, or 29% of r²SCAN+rVV10's value. RPBE, without dispersion, has the opposite sign to r²SCAN+rVV10.", "zero_point_term_to_add_eV": {"r²SCAN+rVV10": 0.01}}, {"quantity": "reaction energy", "definition": "The energy of the path's end less that of the reactants apart. It's negative where the step releases energy. The product is the minimum in which this path ends, and may not be the lowest.", "eV": {"r²SCAN+rVV10": 0.86, "CCSD(T) on a cluster": 1.24, "HSE06-D3(BJ)": 0.94, "rev-vdW-DF2": 0.86, "RPBE": 0.84, "ωB97M-V on a cluster": 1.03}, "agreement": "The slab's 3 methods with dispersion agree on the sign, and span 0.08 eV, or 9% of r²SCAN+rVV10's value. RPBE, without dispersion, has the same sign as r²SCAN+rVV10.", "zero_point_term_to_add_eV": {"r²SCAN+rVV10": -0.02}}], "rate_constants": {"about": "log₁₀ of rates in s⁻¹ over one saddle at one site, by harmonic transition-state theory. Each takes its method's energies, and r²SCAN+rVV10's quantum vibrations of the atoms that the zero-point terms cover, with those under 50 cm⁻¹ raised to that. The spread is that of the methods with dispersion. It isn't the whole error, since tunnelling, other paths, anharmonic motion and the other atoms' entropy are left out. None is given where a barrier is too low for the theory, or from a molecule that the method binds by under 3kT. They haven't been checked against measurements, and aren't rates of growth or etching.", "tables": [{"of": "From the gas over the saddle. It's for a free site and an ideal gas at 1 Torr, and holds while adsorbed molecules mostly desorb again. None is given where they would mostly fill the site.", "rates": [{"celsius": 25, "log10_per_second": {"r²SCAN+rVV10": -15.9, "CCSD(T) on a cluster": -28.1, "HSE06-D3(BJ)": -20.5, "rev-vdW-DF2": -13.0, "RPBE": -16.1, "ωB97M-V on a cluster": -22.9}, "spread_in_decades": 15.1}, {"celsius": 250, "log10_per_second": {"r²SCAN+rVV10": -7.2, "CCSD(T) on a cluster": -14.1, "HSE06-D3(BJ)": -9.8, "rev-vdW-DF2": -5.5, "RPBE": -7.3, "ωB97M-V on a cluster": -11.2}, "spread_in_decades": 8.6}, {"celsius": 600, "log10_per_second": {"r²SCAN+rVV10": -2.4, "CCSD(T) on a cluster": -6.6, "HSE06-D3(BJ)": -4.0, "rev-vdW-DF2": -1.5, "RPBE": -2.5, "ωB97M-V on a cluster": -4.8}, "spread_in_decades": 5.1}]}, {"of": "From the path's start over the saddle. The molecule can desorb instead, so this doesn't rank gases by how readily they react.", "rates": [{"celsius": 25, "log10_per_second": {"r²SCAN+rVV10": -11.7, "CCSD(T) on a cluster": -21.8, "HSE06-D3(BJ)": -15.2, "rev-vdW-DF2": -8.5, "RPBE": null, "ωB97M-V on a cluster": -17.4}, "spread_in_decades": 13.3}, {"celsius": 250, "log10_per_second": {"r²SCAN+rVV10": -1.4, "CCSD(T) on a cluster": null, "HSE06-D3(BJ)": -3.4, "rev-vdW-DF2": 0.4, "RPBE": null, "ωB97M-V on a cluster": -4.6}}, {"celsius": 600, "log10_per_second": {"r²SCAN+rVV10": 4.2, "CCSD(T) on a cluster": null, "HSE06-D3(BJ)": null, "rev-vdW-DF2": null, "RPBE": null, "ωB97M-V on a cluster": null}}]}, {"of": "Backwards from the path's end over the saddle.", "rates": [{"celsius": 25, "log10_per_second": {"r²SCAN+rVV10": 6.4, "CCSD(T) on a cluster": 0.8, "HSE06-D3(BJ)": 3.3, "rev-vdW-DF2": 9.3, "RPBE": 5.9, "ωB97M-V on a cluster": 2.4}, "spread_in_decades": 8.5}, {"celsius": 250, "log10_per_second": {"r²SCAN+rVV10": 9.0, "CCSD(T) on a cluster": 5.7, "HSE06-D3(BJ)": 7.2, "rev-vdW-DF2": 10.6, "RPBE": 8.7, "ωB97M-V on a cluster": 6.7}, "spread_in_decades": 4.9}, {"celsius": 600, "log10_per_second": {"r²SCAN+rVV10": 10.3, "CCSD(T) on a cluster": 8.4, "HSE06-D3(BJ)": 9.3, "rev-vdW-DF2": 11.3, "RPBE": 10.1, "ωB97M-V on a cluster": 8.9}, "spread_in_decades": 2.9}]}]}, "notes": ["A separate search over sites and conformers found no product of this equation alone that lies more than 0.05 eV below this path's."], "states": {"about": "All of these are r²SCAN+rVV10's, unless a key names another method. An atom's number is its place in the cell, and a bonded neighbour is any atom within about 1.3 times the sum of the covalent radii, which at a saddle can be a mere contact. Energies count from the surface before the step, with any arriving gas far away. An imaginary wavenumber is from DFT's curvature along a direction that the optimiser's model gave, so its size is a lower limit. Atoms' moments are Hirshfeld's. A slab's gap and edges are those of the whole thin slab at its k-points, surface states and underside included, so they aren't the material's own. The dipole is the whole cell's, and is positive where its positive end is on top.", "in_order": [{"state": "the surface before the step", "is": "a minimum", "lengths_Å": {"Si81–O78": 1.59}, "bonded_neighbours_Å": {"O78": "Si81 1.59, Si54 1.61", "Si81": "F101 1.57, F105 1.58, O78 1.59, O85 1.60"}, "bader_charges_e": {"O78": -1.69, "Si81": 3.39}, "gap_eV": {"r²SCAN+rVV10": 7.0, "HSE06-D3(BJ)": 8.18}, "band_edges_from_the_vacuum_eV": {"r²SCAN+rVV10": {"highest_filled": -9.27, "lowest_empty": -2.26}, "HSE06-D3(BJ)": {"highest_filled": -10.19, "lowest_empty": -2.01}}, "dipole_e_Å": -0.98, "angles_deg": {"Si81–O78–Si54": 168}}, {"state": "the arriving gas", "is": "an atom of Cl", "bonded_neighbours_Å": {"Cl107": "none"}, "bader_charges_e": {"Cl107": 0.0}, "moments_muB": {"molecule": 1.0, "Cl107": 1.0}}, {"state": "the path's start", "is": "a minimum", "energy_eV": -0.24, "lengths_Å": {"Si81–Cl107": 3.54, "Si81–O78": 1.59}, "bonded_neighbours_Å": {"O78": "Si81 1.59, Si54 1.61", "Si81": "F101 1.57, F105 1.57, O78 1.59, O85 1.61", "Cl107": "none"}, "bader_charges_e": {"O78": -1.69, "Si81": 3.38, "Cl107": -0.03}, "moments_muB": {"cell": 1.0, "Cl107": 0.92}, "gap_eV": {"r²SCAN+rVV10": 1.37, "HSE06-D3(BJ)": 2.64}, "dipole_e_Å": -1.01}, {"state": "the saddle", "is": "a saddle", "energy_eV": 1.22, "lengths_Å": {"Si81–Cl107": 2.07, "Si81–O78": 2.05}, "angles_deg": {"O78–Si81–Cl107": 175}, "imaginary_wavenumber_per_cm": 216, "bonded_neighbours_Å": {"O78": "Si54 1.65, Si81 2.05", "Si81": "F101 1.59, F105 1.60, O85 1.61, O78 2.05, Cl107 2.07", "Cl107": "Si81 2.07"}, "bader_charges_e": {"O78": -1.08, "Si81": 3.33, "Cl107": -0.7}, "moments_muB": {"cell": 1.0, "O78": 0.65}, "gap_eV": {"r²SCAN+rVV10": 0.56, "HSE06-D3(BJ)": 1.2}, "dipole_e_Å": -1.12}, {"state": "the path's end", "is": "a minimum", "energy_eV": 0.86, "lengths_Å": {"Si81–Cl107": 2.01, "Si81–O78": 3.1}, "bonded_neighbours_Å": {"O78": "Si54 1.65", "Si81": "F101 1.56, F105 1.58, O85 1.59, Cl107 2.01", "Cl107": "Si81 2.01"}, "bader_charges_e": {"O78": -0.9, "Si81": 3.31, "Cl107": -0.76}, "moments_muB": {"cell": 1.0, "O78": 0.84}, "gap_eV": {"r²SCAN+rVV10": 1.98, "HSE06-D3(BJ)": 3.56}, "dipole_e_Å": -0.92}]}, "structures": {"about": "Positions in Å of the reacting groups and the atoms that hold them, with the vacuum along +z. The minima and saddles are r²SCAN+rVV10's. The slab is periodic in its plane, so two bonded atoms may be printed a cell apart.", "the path's start": "Si54 4.72 0.40 11.33; O78 5.92 0.65 12.37; Si81 7.06 0.49 13.47; O85 8.54 0.53 12.86; F101 6.92 1.65 14.52; F105 6.85 -0.87 14.23; Cl107 10.13 -0.55 14.88", "the saddle": "Si54 4.79 0.36 11.35; O78 6.07 0.64 12.34; Si81 7.29 0.52 13.99; O85 8.43 0.61 12.85; F101 6.33 1.72 14.38; F105 6.67 -0.94 14.16; Cl107 8.51 0.60 15.66", "the path's end": "Si54 4.70 0.31 11.31; O78 5.89 0.42 12.44; Si81 8.30 0.20 14.39; O85 8.68 0.52 12.87; F101 7.42 1.35 14.99; F105 7.45 -1.13 14.40; Cl107 9.93 -0.06 15.52"}, "run_times": ["search for the lowest product with the learned potential PET-MAD and D3(BJ), 2 runs (106 to 107 atoms): 204 to 418 s each on 16 vCPUs (AMD EPYC, Intel Xeon).", "r²SCAN+rVV10 relaxation, with the learned potential PET-MAD choosing the steps, 10 runs (104 to 107 atoms): 33 to 2,533 s each on 16 vCPUs (AMD EPYC, Intel Xeon).", "r²SCAN+rVV10 single point, with a search for lower electronic states, 13 runs (104 to 107 atoms): 35 to 630 s each on 16 vCPUs (AMD EPYC, AMD EPYC 9755, Intel Xeon, Intel Xeon 6975P-C).", "r²SCAN+rVV10 relaxation of a molecule in the DFT code, with the learned potential PET-MAD choosing the steps, 2 runs (1 to 2 atoms): 11 to 77 s each on 8 vCPUs (AMD EPYC).", "r²SCAN+rVV10 single point of a molecule in the DFT code, with a search for lower electronic states, 2 runs (1 to 2 atoms): 17 to 131 s each on 8 vCPUs (AMD EPYC).", "relaxations with the learned potential PET-MAD and D3(BJ) (106 atoms): 212 s on 8 vCPUs (Intel Xeon).", "search for the step's paths with the learned potential PET-MAD and D3(BJ) (107 atoms): 1,761 s on 16 vCPUs (Intel Xeon).", "starts for a second search with the learned potential PET-MAD and D3(BJ) (107 atoms): 200 s on 8 vCPUs (Intel Xeon).", "searches for saddles and their ends with a learned potential, and not DFT (107 atoms): 22 s on one shared H100.", "single points on a second search's paths with the learned potential PET-MAD and D3(BJ) (107 atoms): 53 s on 4 vCPUs (AMD EPYC).", "r²SCAN+rVV10 search for saddles and their ends in the DFT code, with the learned potential PET-MAD choosing the steps (107 atoms): 5,427 s on 16 vCPUs (AMD EPYC).", "first guesses at the step's saddles with the learned potential PET-MAD and D3(BJ) (107 atoms): 397 s on 16 vCPUs (AMD EPYC).", "relaxations with a learned potential, and not DFT (107 atoms): 38 s on one shared H100.", "checks of the proposed structures with the learned potential PET-MAD and D3(BJ) (107 atoms): 32 s on 8 vCPUs (AMD EPYC).", "rev-vdW-DF2 single point of a molecule in the DFT code, with a search for lower electronic states (1 atoms): 84 s on 8 vCPUs (AMD EPYC).", "RPBE single point of a molecule in the DFT code, with a search for lower electronic states (1 atoms): 26 s on 8 vCPUs (AMD EPYC).", "HSE06-D3(BJ) single point of a molecule in the DFT code, with a search for lower electronic states (1 atoms): 34 s on 8 vCPUs (AMD EPYC).", "rev-vdW-DF2 single point, with a search for lower electronic states (106 atoms): 38 s on 16 vCPUs (AMD EPYC).", "RPBE single point, with a search for lower electronic states (106 atoms): 24 s on 16 vCPUs (AMD EPYC).", "HSE06-D3(BJ) single point, with a search for lower electronic states (106 atoms): 12 s on one H200.", "rev-vdW-DF2 single points on 3 structures in the DFT code, with a search for lower electronic states (107 atoms): 481 s on 16 vCPUs (Intel Xeon).", "RPBE single points on 3 structures in the DFT code, with a search for lower electronic states (107 atoms): 179 s on 16 vCPUs (AMD EPYC).", "HSE06-D3(BJ) single points on 3 structures in the DFT code, with a search for lower electronic states (107 atoms): 63 s on one H100.", "r²SCAN+rVV10 force constants by finite differences in the DFT code, 4 runs (106 to 107 atoms): 221 to 1,916 s each on 16 vCPUs (AMD EPYC, AMD EPYC 9755, Intel Xeon).", "r²SCAN+rVV10 force constants by finite differences in the DFT code (1 atoms): 99 s on 8 vCPUs (AMD EPYC).", "search for open lines to the bond with the learned potential PET-MAD and D3(BJ) (107 atoms): 1,017 s on 16 vCPUs (AMD EPYC).", "r²SCAN+rVV10 search for a direct attack in the DFT code, with the learned potential PET-MAD choosing the steps, 5 runs (107 atoms): 902 to 2,739 s each on 16 vCPUs (AMD EPYC, Intel Xeon).", "search for an intact product with the learned potential PET-MAD and D3(BJ) (107 atoms): 487 s on 16 vCPUs (AMD EPYC).", "single points of a molecule or a capped cluster in HSE06-D3(BJ), ωB97M-V, r²SCAN+rVV10, in a triple-zeta basis, in the DFT code, 5 runs (1 to 11 atoms): 4 to 38 s each on 8 vCPUs (AMD EPYC).", "CCSD(T) of a molecule or a capped cluster in a triple-zeta basis, with MP2 in a quadruple-zeta one, in the DFT code, 4 runs (10 to 11 atoms): 26 to 404 s each on 16 vCPUs (AMD EPYC, AMD EPYC 9755, Intel Xeon).", "CCSD(T) of a molecule or a capped cluster in a triple-zeta basis, with MP2 in a quadruple-zeta one, in the DFT code (1 atoms): 3 s on 8 vCPUs (AMD EPYC)."]}